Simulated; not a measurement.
{"formula": "Sr2MoO4", "space_group": "Pbca", "property": "surface energy and band edges", "of": {"face": "(1 0 0)", "termination": "half a plane of O, with Sr2MoO2 at 1.41 Å beneath it as cut"}, "method": {"name": "r²SCAN+U (U = 2.7 eV on Mo) on a slab, with HSE06 for the band edges that are marked so", "program": "dft", "known_error": "Magnets with a gap are untested, and on ten faces of other crystals ionisation energies were on average 0.8 eV too low in r²SCAN and 0.4 eV off in HSE06, and up to 1.7 and 1.1 too low. No slab in those tests had a U."}, "notes": ["The slab was started in the crystal's magnetic order, and no other was tried at the face.", "The moments are sizes, for each element's outermost atoms, however deep those lie. Each is within a sphere whose radius is about 0.4 of its atom's shortest bond, so a change in that bond at the face changes the value by that alone.", "The cut leaves half of one plane on each side, and a face that ends in a whole plane can have very different values.", "The cut breaks 22.3 Sr–O (2.65 to 2.84 Å) and 5.6 Mo–O (1.98 to 2.06 Å) bonds per nm², for the two new faces together.", "The slab is bare and stoichiometric. A learned potential (PET-OMat) chose its cut and starting positions, from which r²SCAN+U relaxed it, with its middle held. A reconstruction may have been missed.", "The remaining notes are on the crystal's structure and ground state.", "The crystal's structure is within 0.1 Å of space group Cmce.", "The gap in r²SCAN+U may be too narrow, but a U on Mo or W can also open a gap in a crystal that is really a metal.", "r²SCAN+U can choose the wrong magnetic order, or give one to a crystal that really has none."], "caution": "Some of these results are doubtful; see the notes after them.", "structure": {"cell": {"a": 5.646, "b": 12.471, "c": 5.756}, "sites": [["Sr", "8c", -0.0004, 0.1442, 0.4887], ["Mo", "4a", 0, 0, 0], ["O", "8c", -0.0011, 0.6621, 0.4638], ["O", "8c", 0.2452, 0.5112, 0.7448]], "relaxed_in": "r²SCAN+U (U = 2.7 eV on Mo)", "starting_structure": "a calculated one from the Alexandria database", "slab": {"atoms": 84, "thickness_A": 16.9, "surface_cell": {"a": 5.76, "b": 12.47, "gamma": 90.0}}}, "values": {"surface_energy_J_per_m2": 1.04, "ionisation_energy_eV": 3.76, "electron_affinity_eV": 2.6, "ionisation_energy_hse06_eV": 3.64, "electron_affinity_hse06_eV": 2.46, "gap_at_face_eV": 1.15, "tensile_surface_stress_averaged_over_directions_N_per_m": 0.8, "outer_atoms_move_out_from_slab_middle_A": {"O": -0.26}, "moment_within_spheres_of_topmost_atoms_μB": {"Mo": 0.86}, "their_moment_within_spheres_in_the_crystal_μB": {"Mo": 1.01}}, "ground_state": {"method": "r²SCAN+U", "program": "dft", "energy_above_hull_meV_per_atom": 0, "magnetic_order": "antiferromagnetic"}, "notes_on_the_results": {"notes": ["In HSE06 the crystal and the slab may have their open shells in different states, so its band edges are less sure.", "The surface stress isn't converged with thickness: a thinner slab gives 0.5 N/m.", "In the slab's middle, the orbitals that have a U started from the crystal's own filling. Near its faces they went on from a thinner slab's, which had started from that too. The free atoms were slightly shaken. Some or all of the outer Mo ions ended in another filling than the crystal's. The outer ions' other fillings weren't searched, and one may lie lower.", "The remaining notes are on the crystal's structure and ground state.", "Against the structure on which the magnetic orders were first compared, the lowest one's relaxation strains the crystal by up to 1.9% and shifts atoms by up to 0.06 Å."]}, "run_times": {"this_property": ["The learned potential PET-OMat, first guess at the structure, which DFT may not use (28 atoms): 13 s on 4 vCPUs (Intel Xeon).", "The learned potential PET-OMat, screening and relaxations of candidate slabs, 4 runs: from 76 s (at most 96 atoms, 1 face) to 4.1 min (at most 200 atoms, 4 faces) on 16 vCPUs, summing to 12 min.", "r²SCAN+U relaxation in a fixed cell, 9 runs (spin-polarised): from 49 s (28 atoms, 9 k-points, cell with vacuum, 7 steps) to 3.5 min (84 atoms, 6 k-points, cell with vacuum, 6 steps) on 16 vCPUs (AMD EPYC), summing to 16 min.", "r²SCAN+U single point, 12 runs (spin-polarised): from 14 s (28 atoms, 40 k-points) to 2.5 min (84 atoms, 8 k-points, cell with vacuum) on 16 vCPUs (AMD EPYC), summing to 9.8 min.", "r²SCAN+U single point with band energies, 3 runs (spin-polarised, cell with vacuum): from 2.9 min (56 atoms, 16 k-points, bands at 38 k-points) to 6.3 min (84 atoms, 8 k-points, bands at 22 k-points) on 16 vCPUs (AMD EPYC), summing to 13 min.", "r²SCAN+U single point with band energies (28 atoms, 18 k-points, bands at 1 k-point, spin-polarised): 24 s on 4 vCPUs (AMD EPYC).", "HSE06 single point with band energies, 2 runs (28 atoms, 18 k-points, bands at 1 k-point, spin-polarised): 52 to 64 s each on 16 vCPUs (AMD EPYC).", "PBEsol+U single point, 2 runs (28 atoms, 8 k-points, spin-polarised): 15 to 18 s each on 4 vCPUs (AMD EPYC).", "PBEsol+U search for the lowest filling of the orbitals (28 atoms, 8 k-points, spin-polarised, light settings): 3.0 min on 4 vCPUs (AMD EPYC).", "HSE06 single point, 3 runs (spin-polarised, cell with vacuum): from 30 min (28 atoms, 9 k-points) to 60 min (56 atoms, 3 k-points) on 16 vCPUs, summing to 2.2 h.", "Together these used 50 vCPU-hours.", "These runs were for 3 cuts of its faces together."]}}